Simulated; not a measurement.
{"formula": "LaTi2Al20", "space_group": "Fd-3m", "property": "relaxed structure and ground state", "method": {"name": "revPBE", "program": "dft", "in_general": "The crystal is relaxed with density functional theory in a plane-wave PAW code, using revPBE, a GGA functional, with spin. DFT starts from a learned potential's guess (PET-MAD or PET-OMat) where that lies near the starting structure, and from the starting structure too where the guess goes far. A few collinear magnetic orders are tried wherever a moment survives, and the relaxation keeps the starting symmetry unless such an order lowers it. All this is at 0 K, for perfectly ordered crystals, without zero-point energy, spin–orbit coupling, a Hubbard U or long-range dispersion forces."}, "structure": {"origin_choice": 2, "cell": {"a": 14.83}, "sites": [["La", "8a", 0.125, 0.125, 0.125], ["Ti", "16d", 0.5, 0.5, 0.5], ["Al", "16c", 0, 0, 0], ["Al", "48f", 0.4871, 0.125, 0.125], ["Al", "96g", 0.0591, 0.0591, 0.3258]], "relaxed_in": "revPBE", "starting_structure": "a measured one from the Crystallography Open Database", "before_relaxation": {"space_group": "Fd-3m", "origin_choice": 2, "cell": {"a": 14.771}, "sites": [["La", "8a", 0.125, 0.125, 0.125], ["Ti", "16d", 0.5, 0.5, 0.5], ["Al", "16c", 0, 0, 0], ["Al", "48f", 0.4871, 0.125, 0.125], ["Al", "96g", 0.0591, 0.0591, 0.3256]]}}, "values": {"volume_Å3_per_atom": 17.73, "density_g_per_cm3": 3.15, "formation_energy_eV_per_atom": -0.24, "band_gap_eV": 0.0, "magnetic_order": "none"}, "measured": ["Measured at 298 K: a = 14.771 Å (Kangas et al., Journal of Solid State Chemistry, 2012; COD 1562862). The relaxed volume is 1.2% larger. In the measured cell, the relaxed fractional coordinates put every atom within 0.01 Å of its measured place."], "notes_on_the_results": {"notes": ["Relaxed LaTi₂Al₂₀: space group Fd-3m, 46 atoms in the primitive cell, 17.73 Å³ per atom, 3.15 g/cm³", "Neighbours: La has 16 Al (4 at 3.21 and 12 at 3.28 Å). Ti has 12 Al (6 at 2.63 and 6 at 2.87 Å) [icosahedron]. Al1 has 12 Al at 3.17 Å and 2 La at 3.21 Å. Al2 has 2 Ti at 2.63 Å and 10 Al (2 at 2.76, 4 at 2.89 and 4 at 2.91 Å). Al3 has 10 Al at 2.76 to 3.17 Å, 1 Ti at 2.87 Å and 1 La at 3.28 Å.", "Formation energy: −0.240 eV per atom, from double hcp La (space group P6_3/mmc), hcp Ti (space group P6_3/mmc) and fcc Al (space group Fm-3m).", "Magnetism: no moments survive from a start with parallel spins.", "Band gap (revPBE): none, so it is a metal. The density of states at the Fermi level, averaged over about 0.1 eV, is 0.35 per eV per atom."]}, "run_times": {"this_calculation": ["The learned potential PET-MAD, first guess at the structure, which DFT may not use (46 atoms): 7 s on 4 vCPUs (AMD EPYC).", "revPBE single point, 2 runs (46 atoms): 15 s (4×4×4 k-mesh, light settings) and 39 s (16 k-points, spin-polarised) on 4 vCPUs (AMD EPYC).", "revPBE single point, 2 runs (46 atoms): 8 s (5×5×5 k-mesh) and 10 s (4×4×4 k-mesh, spin-polarised, light settings) on 16 vCPUs (AMD EPYC).", "revPBE relaxation (46 atoms, 4×4×4 k-mesh, 5 steps): 12 s on 16 vCPUs (AMD EPYC).", "revPBE single point with band energies (46 atoms, 4×4×4 k-mesh, bands at 32 k-points): 15 s on 16 vCPUs (AMD EPYC).", "Together these used 16 vCPU-minutes."]}}